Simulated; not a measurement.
{"material": "amorphous SiO₂/largely crystalline HfO₂ with an oxide layer of 50% Tl and 50% Y", "family": "dipole layers between amorphous silica and largely crystalline hafnia", "design": {"dopant": "Y", "codopant": "Tl", "share": 50}, "added_cations_1e14_per_cm2": {"Tl": 3.63, "Y": 3.63}, "method": "Learned potentials made this structure. NEP89 quenched the two films, and PET-MAD relaxed them, and then, with every mass set to 25 u, melted the middle of the stack at 5000 K, held it at 3200 K for 4.5 ps, cooled it to 1400 K in 9 ps and then to 100 K, and relaxed it. r²SCAN at 500 eV (PAW, Γ point, dipole correction) then relaxed it for up to 12 steps, towards 0.12 eV/Å. Atoms tagged 0 stayed where the potentials put them, and those tagged 2 moved as one body. The undoped stacks' and crystalline oxides' values were calculated beforehand in the DFT code, with the same PAW files. A threshold shift is the vacuum step of a blank, which is the same stack with a layer of HfO₂, less this stack's.", "check_against_measurements": "This method missed its check: for six elements, differences between mean shifts were 0.32 V off, where 0.25 was allowed and predicting no change gives 0.44. That supports a large change's direction, and not its size. The other quantities are unchecked. No measured shift was compared for Tl. Measured with Y alone, in other stacks: −0.14 V for 0.1 nm of its oxide, and −0.22 V for 0.7 nm (Zheng et al., IEEE Transactions on Electron Devices, 2022).", "limits": "There is no silicon channel, gate metal or fixed charge, and the layer was put at the interface by hand. The potentials have no explicit long-range electrostatics. PET-MAD's energies favour large dipoles more than r²SCAN's do, so it probably exaggerates differences between layers. The slab's free faces can set its gap. The melt's height is fixed by an assumed volume for each oxide, which the added thickness mostly repeats.", "note": "This is one small glass. Its step scatters from glass to glass by 0.6 to 1.2 V, depending on the layer, so only the mean of many is a prediction. A state's shares are as the DFT code divides it among the atoms, and another division would give other shares.", "zero_of_the_shifts": "The blank only adds HfO₂ to HfO₂, which should shift nothing, yet its vacuum step lies 0.26 ± 0.05 V from that of the stack with no layer, for an unknown cause. So the zero of these shifts is unsure by about that much, and those from the blank were mostly more negative than the measured ones.", "threshold_shift_of_all_cells_V": {"mean": -0.823, "standard_error": 0.08, "cells": 124, "mean_from_the_stack_with_no_layer": -0.56}, "r2SCAN": {"vacuum_step_hafnia_less_silica_eV": -2.139, "slab_gap_eV": 3.502, "highest_filled_state_shares": {"Si": 0.01, "O": 0.67, "Hf": 0.02, "Tl": 0.29, "Y": 0.01}, "lowest_empty_state_shares": {"Si": 0.0, "O": 0.39, "Hf": 0.59, "Tl": 0.01, "Y": 0.01}, "threshold_shift_V": 0.047, "largest_force_left_eV_per_angstrom": 0.056, "dopants": {"Tl": {"effective_coordination_number": 4.58, "oxygen_bond_angstrom": 2.814, "share_of_its_oxygens_on_Si": 0.44, "share_of_its_oxygens_on_Hf": 0.61}, "Y": {"effective_coordination_number": 5.18, "oxygen_bond_angstrom": 2.24, "share_of_its_oxygens_on_Si": 0.11, "share_of_its_oxygens_on_Hf": 0.89}}, "Si_O_Si_bridges": 47, "oxygens_on_one_Si": 3, "O_O_bonds": 0}, "structure_from_the_learned_potentials": {"cell_angstrom": [10.5, 10.5, 29.0], "elements": "Si O Si Si Si O O O O Si O O Si O O O O O Si O O Si O O Si Si O Si O Si O O O O Si O O Si O Si O O O Si Si O Si Si Si O Si O O O Si O O O O O O O O Si O O O O O Si O O O Hf Hf Hf Hf Hf Hf O Hf O Hf O O O O O Hf Hf O O O O Hf O O O Hf O O O O O Hf O O O O Hf Hf Hf Hf O O O O O O O O Hf O Hf O O O Hf O O O O Hf O O O O Hf O Hf O O Hf O O O O Tl Tl O O O O Y Y O Tl Y Tl Y", "tags": "1111011000111011111000110010011000100100011110010011110001100100001101111212212111112121222112222111121212112122121122111121122111221122222212221111111111111111", "positions_angstrom": [[8.643, 8.92, 11.759], [9.028, 10.46, 12.096], [3.038, 8.317, 11.972], [2.306, 7.303, 9.375], [8.864, 7.868, 6.251], [9.067, 1.735, 14.111], [1.602, 6.1, 10.265], [5.533, 2.681, 6.589], [7.373, 4.471, 5.949], [2.384, 2.802, 8.804], [1.792, 8.647, 13.001], [9.251, 4.058, 10.157], [4.624, 4.382, 11.732], [10.433, 10.126, 8.48], [4.636, 10.047, 10.311], [9.135, 1.479, 9.664], [8.838, 8.478, 10.199], [3.337, 1.763, 9.615], [7.704, 7.684, 9.312], [9.747, 3.645, 5.3], [7.304, 3.575, 8.393], [9.928, 2.061, 5.68], [3.223, 6.72, 12.258], [9.655, 7.974, 12.579], [4.35, 5.27, 8.709], [6.373, 3.944, 7.099], [2.524, 8.507, 10.456], [0.784, 9.171, 7.467], [3.167, 4.187, 8.589], [2.055, 5.671, 11.775], [0.886, 6.057, 12.862], [6.188, 0.344, 5.57], [8.029, 0.079, 7.415], [1.421, 7.861, 8.153], [10.077, 2.679, 10.273], [2.064, 2.247, 7.341], [4.922, 0.519, 7.923], [6.245, 1.829, 11.505], [10.311, 8.581, 6.33], [8.949, 4.845, 6.081], [3.718, 6.763, 8.788], [0.228, 7.803, 14.915], [7.104, 8.651, 12.201], [8.427, 4.673, 8.927], [4.69, 0.879, 9.448], [1.906, 10.106, 6.784], [2.13, 1.106, 6.208], [9.036, 1.53, 12.54], [5.07, 1.144, 6.422], [5.334, 5.141, 7.44], [5.774, 9.29, 11.304], [4.534, 8.767, 12.38], [6.012, 1.718, 9.909], [7.761, 6.047, 9.478], [7.746, 10.481, 5.81], [3.649, 1.097, 5.624], [9.071, 6.394, 5.576], [4.978, 4.903, 10.201], [5.294, 5.231, 12.899], [9.815, 1.931, 7.309], [0.899, 1.515, 5.209], [6.077, 0.334, 12.118], [9.45, 4.824, 7.638], [9.256, 0.728, 8.248], [8.181, 7.773, 7.736], [7.981, 8.925, 5.37], [2.917, 4.305, 11.836], [7.705, 2.315, 11.972], [8.751, 1.072, 5.092], [0.503, 7.61, 13.353], [6.321, 8.337, 9.89], [1.011, 2.931, 9.612], [1.617, 6.28, 20.346], [7.027, 9.089, 23.478], [3.442, 1.916, 19.592], [8.777, 6.504, 22.379], [5.275, 1.253, 22.377], [3.392, 5.51, 19.695], [5.275, 6.502, 22.381], [8.382, 2.915, 16.557], [7.301, 5.245, 19.698], [6.83, 0.73, 18.204], [4.776, 0.368, 16.998], [10.069, 1.402, 18.059], [1.774, 10.384, 23.848], [8.983, 3.796, 19.554], [0.03, 5.096, 21.9], [1.649, 1.197, 20.266], [0.026, 9.091, 23.479], [1.775, 6.503, 22.384], [0.022, 10.345, 21.895], [0.869, 0.215, 15.212], [8.927, 9.16, 19.452], [3.524, 10.34, 21.893], [0.026, 3.839, 23.481], [7.027, 2.366, 22.089], [1.773, 2.689, 23.905], [5.324, 5.947, 20.176], [5.456, 7.367, 17.871], [5.182, 1.314, 20.348], [0.6, 5.567, 18.136], [8.777, 7.94, 23.906], [5.38, 1.702, 15.648], [5.275, 10.381, 23.85], [7.133, 10.058, 19.795], [0.027, 7.622, 22.089], [1.426, 9.041, 20.056], [3.531, 7.434, 18.827], [8.774, 10.382, 23.854], [1.575, 9.078, 15.953], [8.777, 1.254, 22.379], [3.526, 9.089, 23.477], [0.004, 0.123, 19.543], [1.776, 7.943, 23.908], [3.582, 4.933, 17.838], [7.248, 6.714, 18.393], [7.028, 10.339, 21.893], [3.525, 7.615, 22.092], [0.74, 3.945, 15.733], [9.068, 6.232, 20.278], [3.994, 2.259, 17.757], [8.122, 2.332, 18.378], [0.025, 2.373, 22.086], [3.431, 9.087, 20.011], [2.215, 3.733, 19.805], [7.027, 7.616, 22.09], [8.773, 5.131, 23.851], [2.071, 5.229, 16.443], [8.697, 1.08, 20.244], [3.549, 4.529, 15.248], [5.276, 2.689, 23.903], [3.522, 5.088, 21.897], [0.312, 4.556, 19.852], [6.568, 3.772, 18.53], [7.023, 5.09, 21.895], [3.525, 2.366, 22.09], [5.274, 5.13, 23.853], [3.524, 3.838, 23.481], [8.777, 2.69, 23.907], [1.773, 1.255, 22.375], [2.566, 7.045, 15.753], [5.276, 7.94, 23.904], [7.026, 3.837, 23.479], [1.776, 5.132, 23.86], [5.562, 6.171, 16.263], [0.518, 9.12, 17.635], [10.3, 2.276, 11.824], [8.884, 4.871, 15.132], [3.069, 1.415, 13.94], [5.767, 9.046, 16.979], [3.48, 0.007, 18.695], [5.075, 2.831, 12.007], [3.392, 9.992, 15.912], [5.16, 3.757, 16.616], [10.337, 1.972, 15.881], [5.534, 8.853, 19.788], [8.541, 8.348, 16.326], [0.052, 7.572, 19.188], [7.008, 0.146, 14.556], [4.386, 6.385, 14.444]]}, "structure_after_r2SCAN": {"cell_angstrom": [10.5, 10.5, 29.0], "elements": "Si O Si Si Si O O O O Si O O Si O O O O O Si O O Si O O Si Si O Si O Si O O O O Si O O Si O Si O O O Si Si O Si Si Si O Si O O O Si O O O O O O O O Si O O O O O Si O O O Hf Hf Hf Hf Hf Hf O Hf O Hf O O O O O Hf Hf O O O O Hf O O O Hf O O O O O Hf O O O O Hf Hf Hf Hf O O O O O O O O Hf O Hf O O O Hf O O O O Hf O O O O Hf O Hf O O Hf O O O O Tl Tl O O O O Y Y O Tl Y Tl Y", "tags": "1111011000111011111000110010011000100100011110010011110001100100001101111212212111112121222112222111121212112122121122111121122111221122222212221111111111111111", "positions_angstrom": [[8.705, 8.794, 11.746], [9.119, 10.348, 11.991], [3.092, 8.164, 11.991], [2.299, 7.279, 9.369], [8.864, 7.868, 6.251], [9.24, 1.502, 14.069], [1.622, 6.026, 10.202], [5.533, 2.681, 6.589], [7.373, 4.471, 5.949], [2.384, 2.802, 8.804], [1.854, 8.42, 13.053], [9.249, 4.051, 10.161], [4.656, 4.277, 11.674], [10.433, 10.126, 8.48], [4.652, 10.034, 10.324], [9.117, 1.48, 9.659], [8.913, 8.333, 10.202], [3.368, 1.774, 9.61], [7.727, 7.645, 9.302], [9.747, 3.645, 5.3], [7.304, 3.575, 8.393], [9.928, 2.061, 5.68], [3.281, 6.563, 12.191], [9.691, 7.884, 12.641], [4.35, 5.27, 8.709], [6.373, 3.944, 7.099], [2.52, 8.43, 10.502], [0.784, 9.171, 7.467], [3.167, 4.187, 8.589], [2.1, 5.545, 11.686], [0.903, 5.876, 12.751], [6.188, 0.344, 5.57], [8.029, 0.079, 7.415], [1.421, 7.861, 8.153], [10.075, 2.672, 10.257], [2.064, 2.247, 7.341], [4.922, 0.519, 7.923], [6.294, 1.728, 11.526], [10.311, 8.581, 6.33], [8.949, 4.845, 6.081], [3.718, 6.763, 8.788], [0.331, 7.398, 14.911], [7.159, 8.57, 12.179], [8.428, 4.659, 8.922], [4.71, 0.865, 9.456], [1.906, 10.106, 6.784], [2.13, 1.106, 6.208], [9.114, 1.393, 12.486], [5.07, 1.144, 6.422], [5.334, 5.141, 7.44], [5.802, 9.235, 11.294], [4.576, 8.666, 12.339], [6.074, 1.642, 9.928], [7.729, 6.017, 9.461], [7.746, 10.481, 5.81], [3.649, 1.097, 5.624], [9.071, 6.394, 5.576], [5.013, 4.851, 10.172], [5.349, 5.101, 12.849], [9.815, 1.931, 7.309], [0.899, 1.515, 5.209], [6.123, 0.238, 12.151], [9.45, 4.824, 7.638], [9.256, 0.728, 8.248], [8.181, 7.773, 7.736], [7.981, 8.925, 5.37], [2.959, 4.176, 11.755], [7.75, 2.196, 12.038], [8.751, 1.072, 5.092], [0.55, 7.394, 13.328], [6.368, 8.35, 9.875], [1.009, 2.924, 9.606], [1.797, 5.518, 20.332], [7.224, 8.312, 23.465], [3.632, 1.168, 19.582], [8.974, 5.728, 22.366], [5.472, 0.477, 22.364], [3.569, 4.767, 19.678], [5.472, 5.726, 22.367], [8.491, 2.194, 16.555], [7.496, 4.514, 19.682], [7.018, -0.002, 18.171], [4.955, -0.336, 16.968], [10.267, 0.78, 18.083], [1.971, 9.607, 23.835], [9.144, 3.074, 19.559], [0.227, 4.32, 21.887], [1.852, 0.417, 20.247], [0.224, 8.315, 23.466], [1.972, 5.727, 22.371], [0.22, 9.569, 21.882], [1.031, -0.328, 15.311], [9.103, 8.425, 19.452], [3.721, 9.564, 21.88], [0.224, 3.063, 23.468], [7.224, 1.59, 22.076], [1.971, 1.913, 23.891], [5.516, 5.205, 20.153], [5.672, 6.692, 17.957], [5.382, 0.549, 20.332], [0.772, 4.844, 18.134], [8.974, 7.164, 23.893], [5.526, 1.049, 15.62], [5.472, 9.605, 23.836], [7.331, 9.345, 19.779], [0.224, 6.845, 22.076], [1.632, 8.272, 20.074], [3.722, 6.692, 18.846], [8.971, 9.606, 23.84], [1.711, 8.523, 16.004], [8.974, 0.477, 22.365], [3.724, 8.313, 23.464], [0.196, -0.61, 19.478], [1.973, 7.167, 23.894], [3.676, 4.176, 17.832], [7.47, 5.992, 18.389], [7.225, 9.563, 21.88], [3.722, 6.839, 22.078], [0.869, 3.356, 15.659], [9.282, 5.483, 20.271], [4.201, 1.538, 17.765], [8.278, 1.624, 18.371], [0.223, 1.597, 22.073], [3.606, 8.356, 20.008], [2.39, 2.976, 19.812], [7.224, 6.84, 22.077], [8.97, 4.355, 23.837], [2.189, 4.578, 16.438], [8.873, 0.336, 20.23], [3.703, 3.937, 15.233], [5.473, 1.913, 23.89], [3.719, 4.312, 21.884], [0.488, 3.809, 19.841], [6.727, 3.063, 18.528], [7.221, 4.314, 21.882], [3.722, 1.59, 22.076], [5.471, 4.354, 23.84], [3.722, 3.061, 23.467], [8.975, 1.914, 23.893], [1.97, 0.479, 22.362], [2.608, 6.428, 15.816], [5.473, 7.164, 23.891], [7.223, 3.061, 23.465], [1.973, 4.356, 23.847], [5.677, 5.487, 16.347], [0.681, 8.541, 17.724], [10.321, 2.236, 11.795], [8.99, 4.094, 14.791], [3.402, 1.039, 13.913], [5.938, 8.331, 16.962], [3.682, -0.74, 18.668], [5.114, 2.731, 11.998], [3.583, 9.291, 15.884], [5.307, 3.109, 16.631], [10.491, 1.405, 15.899], [5.741, 8.112, 19.77], [8.628, 7.672, 16.329], [0.232, 6.84, 19.195], [7.319, -0.263, 14.567], [4.47, 5.891, 14.589]]}, "run_times": ["melt and quench of 2 cells with the learned potential PET-MAD, 64 runs (160 atoms): 2,143 to 5,660 s each on 4 vCPUs (AMD EPYC, Intel Xeon).", "r²SCAN relaxation, 124 runs (160 atoms): 97 to 1,588 s each on 16 vCPUs (AMD EPYC, Intel Xeon).", "HSE06 single point, 4 runs (160 atoms): 531 to 1,010 s each on 16 vCPUs (AMD EPYC, Intel Xeon)."]}